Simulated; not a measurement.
{"formula": "Zr3Au", "space_group": "Pm-3n", "property": "an error bar on a formation energy", "method": {"name": "BEEF-vdW's ensemble, starting from the crystal as relaxed in r²SCAN", "program": "VASP 6.6.1", "settings": {"compare": "elements"}, "run_in": "BEEF-vdW", "as_run": ["Energies in BEEF-vdW, by VASP. Each spread is one standard deviation over its ensemble of functionals, with the structures and densities held.", "The crystal was relaxed again in BEEF-vdW, without spin, as its ground state had no moments, and its volume grew by 1.8%."], "by_quantity": ["formation energy: BEEF-vdW, with its ensemble's spread"], "in_general": "The crystal, its elements and competing phases are relaxed in BEEF-vdW, which has an ensemble of variants (Wellendorff et al., 2012). All variants are GGAs with the same dispersion, so their spread misses shared errors. Of our 124 nonmagnetic compounds, 65% had a measured enthalpy within one spread. BEEF-vdW's formation enthalpies averaged 0.18 eV per atom too shallow for insulators, 0.12 for carbides, nitrides and borides, and about right for intermetallics. VASP gives the energies, their parts, forces and stresses, and ASE makes the ensemble's members from the parts. Our own scripts step the structures to their minima, take differences between phases, and work out the members' spread and shares."}, "notes": ["Energies in BEEF-vdW, by VASP. Each spread is one standard deviation over its ensemble of functionals, with the structures and densities held.", "It wasn't set against any competing phase."], "values": {"formation_energy_in_BEEF-vdW_in_eV_per_atom": -0.301, "spread_of_the_formation_energy_over_BEEF-vdW's_ensemble_in_eV_per_atom": 0.12}, "structure": {"cell": {"a": 5.508}, "sites": [["Zr", "6c", 0.25, 0, 0.5], ["Au", "2a", 0, 0, 0]], "relaxed_in": "r²SCAN", "starting_structure": "a measured one from the Crystallography Open Database"}, "notes_on_the_results": {"notes": ["The crystal was relaxed again in BEEF-vdW, without spin, as its ground state had no moments, and its volume grew by 1.8%.", "Formation energy: −0.301 eV per atom, with a spread of 0.120, from hcp Zr (space group P6_3/mmc) and fcc Au (space group Fm-3m)."], "on_the_method": {"uncertainty_of_the_calculation": {"formation energy": "0.12 eV per atom"}}}, "run_times": {"this_calculation": ["VASP, BEEF-vdW single point, 2 runs (8 atoms): 27 s (32 k-points, light settings) and 50 s (7×7×7 k-mesh) on 16 vCPUs (AMD EPYC).", "The learned potential PET-OMat, finite-difference Hessian to precondition DFT's relaxation (8 atoms): 7 s on 4 vCPUs (AMD EPYC).", "VASP, BEEF-vdW relaxation (8 atoms, 128 k-points, 3 steps): 2.1 min on 16 vCPUs (AMD EPYC).", "VASP, BEEF-vdW single point with its error ensemble, 3 runs: from 13 s (1 atom, 18×18×18 k-mesh) to 59 s (8 atoms, 7×7×7 k-mesh) on 16 vCPUs (AMD EPYC), summing to 99 s.", "Together these used 82 vCPU-minutes."]}}